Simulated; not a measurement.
{"formula": "Ba8Au2In3", "space_group": "Cmmm", "property": "orbital make-up of the electronic states", "method": {"name": "r²SCAN, with Löwdin's projections of the states", "program": "our DFT code", "known_error": "In our tests on 61 crystals, our DFT code and VASP agreed within 0.05 eV on a centre and 1 point on a share nine times in ten, but another choice of orbitals often changes a share by 10 to 60% of itself, and typically moves a centre by 0.1 eV, or by 0.3 for an early metal's d and 0.7 for a metal's p."}, "notes": ["Our DFT code projects the states on free atoms' orbitals, made orthogonal by Löwdin's method, and our own script averages over energy, so counts and shares are approximate.", "A shell's centre is the mean energy of the middle 80% of its filled states, over all its element's atoms, and its marks are the means around their 10% and 90% points. Its count includes its share of the bonds, so a formally empty shell has one too.", "Energies are from the Fermi level, and states are counted down to −12 eV, or −17 for Ba 5p, In 5s and In 5p. A shell may have gaps between its marks, so its centre is a mean and needn't be a level. Weight in a distant band can pull a mark far out, and the centre too.", "Densities of states are of both spins, and are converged to about 5%, except beside narrow peaks and in dips. Those at the Fermi level are averaged over about 0.1 eV, so beside a steep edge they take in its tail.", "The rest of the states lies in shells that aren't named, such as most elements' outer s, or in no orbital, as between the atoms. Most metals' empty p shells aren't projected on, so their neighbours' counts and shares take in part of that weight.", "The empty d shell of Ba is projected on for the shares, and not for the counts.", "The d shell of Ba is wide enough to take in part of the neighbours' states, so its weight at the Fermi level can be too high.", "These states are calculated without spin–orbit coupling, which would split Au 5d, Ba 5p and In 5p."], "caution": "The crystal's structure or ground state is in some doubt; see the notes after the results.", "structure": {"cell": {"a": 9.964, "b": 17.747, "c": 6.12}, "sites": [["Ba", "4i", 0, 0.1865, 0], ["Ba", "4i", 0, 0.3961, 0], ["Ba", "8q", 0.2251, 0.122, 0.5], ["Au", "4j", 0, 0.2689, 0.5], ["In", "2c", 0.5, 0, 0.5], ["In", "4g", 0.1533, 0, 0]], "relaxed_in": "r²SCAN", "starting_structure": "a calculated one from the Alexandria database"}, "values": {"filled_shells": {"Ba 5p": {"electrons_per_atom": 6.0, "centre_eV": -14.45, "lower_mark_eV": -14.9, "upper_mark_eV": -14.1}, "Au 5d": {"electrons_per_atom": 9.8, "centre_eV": -4.58, "lower_mark_eV": -4.7, "upper_mark_eV": -4.5}, "In 5s": {"electrons_per_atom": 1.6, "centre_eV": -4.96, "lower_mark_eV": -5.9, "upper_mark_eV": -3.3}, "In 5p": {"electrons_per_atom": 3.0, "centre_eV": -0.94, "lower_mark_eV": -4.3, "upper_mark_eV": -0.2}}, "states_at_the_fermi_level_per_eV_per_atom": 0.95, "mean_states_per_eV_per_atom_in_ranges_from_the_fermi_level": {"−1.5 to 0 eV": 0.81, "−0.3 to 0 eV": 0.94, "0 to 0.3 eV": 0.87, "0 to 1.5 eV": 1.07}, "shares_at_the_fermi_level_percent": {"Ba 5d": 60, "In 5p": 23, "Au 5d": 1, "In 5s": 1, "the rest": 16}, "states_at_the_fermi_level_per_eV_per_atom_of_its_element": {"Ba 5d": 0.92, "Au 5d": 0.054, "In 5s": 0.035, "In 5p": 0.93}}, "ground_state": {"method": "r²SCAN", "program": "our DFT code", "energy_above_hull_meV_per_atom": 90, "magnetic_order": "none"}, "notes_on_the_results": {"notes": ["Within 1.5 eV of the Fermi level the density of states, per eV and atom and averaged over about 0.1 eV, is highest (1.70) at +1.40 eV. Within 1.5 eV of the Fermi level it is lowest (0.52) at −0.95 eV.", "The remaining notes are on the crystal's structure and ground state.", "Started from a learned potential's guess instead, DFT relaxes the crystal into another form, with space group Cmmm and 43.11 Å³ per atom, which is 20 meV per atom lower, and which the energy above the hull doesn't count."]}, "run_times": {"this_property": ["Our DFT code, r²SCAN single point with density of states, 2 runs (13 atoms, 96 k-points, 704-point k-mesh for the density of states): 1.7 min each on 16 vCPUs (Intel Xeon).", "Of these, the runs added for the analysis of the shells (methods run: r²SCAN) used 27 vCPU-minutes.", "Of these, the runs added for the analysis of the Fermi level (methods run: r²SCAN) used 27 vCPU-minutes.", "A calculation may also rest on runs that weren't added for it."]}}